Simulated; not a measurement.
{"formula": "CsFeOsO6", "space_group": "P312", "property": "Bader charges", "method": {"name": "r²SCAN+U (U = 2.5 eV on Fe), with Bader's analysis of the density", "program": "our DFT code", "known_error": "In our tests on over 100 crystals, our DFT code's and VASP's mean charges of an element differed by 0.01 e in the median, and by about 0.3 e at most, in perchlorates, where our DFT code's match a calculation with all the electrons."}, "notes": ["A Bader charge is not an oxidation state: in a salt it's usually smaller, and in an alloy it also counts how the atoms share the space.", "Our own script averages the atoms' charges, and gives any maximum of the density on a bond between two like atoms of a non-metal or metalloid to those atoms.", "The values leave out spin–orbit coupling.", "The remaining notes are on the crystal's structure and ground state.", "In our tests on oxides, the gap in r²SCAN with a U missed measured ones by 0.5 eV on average, and was about as often too wide as too narrow.", "r²SCAN+U can choose the wrong magnetic order, or give one to a crystal that really has none."], "values": {"mean_charges_e": {"Cs": 0.94, "Fe": 1.94, "Os": 2.93, "O": -0.97}, "mean_basin_volumes_Å3": {"Cs": 36.8, "Fe": 7.8, "Os": 9.2, "O": 15.7}}, "structure": {"cell": {"a": 5.245, "c": 6.551}, "sites": [["Cs", "1a", 0, 0, 0], ["Fe", "1d", "1/3", "2/3", 0.5], ["Os", "1f", "2/3", "1/3", 0.5], ["O", "6l", 0.4164, 0.0221, 0.6654]], "relaxed_in": "r²SCAN+U (U = 2.5 eV on Fe)", "starting_structure": "a calculated one from the Alexandria database"}, "ground_state": {"method": "r²SCAN+U", "program": "our DFT code", "energy_above_hull_meV_per_atom": 124, "magnetic_order": "antiferromagnetic"}, "notes_on_the_results": {"notes": ["The basins leave out 5% of the cell, where the density is under 0.001 electrons per bohr³."]}, "run_times": {"this_property": ["Our DFT code, r²SCAN+U single point with Bader charges (18 atoms, 162 k-points, spin-polarised): 50 s on 16 vCPUs (Intel Xeon)."]}}